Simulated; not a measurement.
{"series": "Au adatoms on faces of Nb", "what_changes": "the face", "about": "These values are gathered from the members' own records, and the series may have further members that aren't given here. A pair of members is compared in the methods that have both. The methods disagree on it if two put it in opposite orders, each by more than any stated margin, and it's otherwise too close to tell if one is within that margin. Signs are counted likewise. A percentage is null where the mean size is within the margin. Agreement between methods doesn't show that they're right.", "quantities": [{"quantity": "barrier for hopping, in the easiest direction, in eV", "methods_and_checks": ["Plane-wave PAW in the DFT code. Sites and paths were searched on a learned potential that was corrected to each member's first method, and were converged in every semilocal one, while any hybrid's values are single points. A barrier for hopping is the highest saddle on the lowest route that was found from the adatom's lowest site to a copy of it, less that site's energy. On flat faces, mostly of metals, r²SCAN+rVV10's barriers have a median error of 26% against 87 measurements, which misses our mark of 20%."], "members": [{"member": "Nb(100)", "r²SCAN+rVV10": 0.636, "PBEsol": 0.658, "RPBE": 0.442}, {"member": "Nb(110)", "r²SCAN+rVV10": 0.354, "PBEsol": 0.355, "RPBE": 0.29}], "agreement": {"margin": 0.02, "all methods": {"on_each_member's_sign": {"agree": 2, "disagree": 0}, "on_each_pair's_order": {"agree": 1, "disagree": 0}}, "PBEsol against r²SCAN+rVV10": {"on_each_member's_sign": {"agree": 2, "disagree": 0}, "on_each_pair's_order": {"agree": 1, "disagree": 0}, "mean_difference": 0.0115, "mean_absolute_difference_as_percent_of_the_mean_size": 2.3, "mean_absolute_difference_in_changes_between_members_as_percent_of_their_mean_size": 7.4}, "RPBE against r²SCAN+rVV10": {"on_each_member's_sign": {"agree": 2, "disagree": 0}, "on_each_pair's_order": {"agree": 1, "disagree": 0}, "mean_difference": -0.129, "mean_absolute_difference_as_percent_of_the_mean_size": 26.1, "mean_absolute_difference_in_changes_between_members_as_percent_of_their_mean_size": 46.1}}}, {"quantity": "adsorption energy, in eV", "methods_and_checks": ["Plane-wave PAW in the DFT code. Sites and paths were searched on a learned potential that was corrected to each member's first method, and were converged in every semilocal one, while any hybrid's values are single points. An adsorption energy is from the clean slab and the free atom, and is negative where the atom binds. Against 26 measured adsorption energies of metal atoms, nearly all on metals, r²SCAN+rVV10's median error is 26% (0.53 eV; always guessing the measured median gives 15%), and it binds too strongly in 21. That misses our mark of 10%."], "members": [{"member": "Nb(100)", "r²SCAN+rVV10": -4.698, "PBEsol": -4.63, "RPBE": -3.641}, {"member": "Nb(110)", "r²SCAN+rVV10": -4.452, "PBEsol": -4.323, "RPBE": -3.435}], "agreement": {"margin": 0.02, "all methods": {"on_each_member's_sign": {"agree": 2, "disagree": 0}, "on_each_pair's_order": {"agree": 1, "disagree": 0}}, "PBEsol against r²SCAN+rVV10": {"on_each_member's_sign": {"agree": 2, "disagree": 0}, "on_each_pair's_order": {"agree": 1, "disagree": 0}, "mean_difference": 0.0985, "mean_absolute_difference_as_percent_of_the_mean_size": 2.2, "mean_absolute_difference_in_changes_between_members_as_percent_of_their_mean_size": 24.8}, "RPBE against r²SCAN+rVV10": {"on_each_member's_sign": {"agree": 2, "disagree": 0}, "on_each_pair's_order": {"agree": 1, "disagree": 0}, "mean_difference": 1.04, "mean_absolute_difference_as_percent_of_the_mean_size": 22.7, "mean_absolute_difference_in_changes_between_members_as_percent_of_their_mean_size": 16.3}}}]}